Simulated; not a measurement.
{"formula": "Sb2OF8", "space_group": "P2/c", "property": "relaxed structure and formation energy", "method": {"name": "r²SCAN+rVV10", "program": "dft", "known_error": "On crystals of molecules or chains in our tests, it missed measured formation enthalpies by 0.07 eV per atom and volumes by 3% on average; but in 131 F-rich crystals, r²SCAN+rVV10, mostly without a U, made every volume smaller than the measured one, by 6% on average. Its competing phases and elements may have used any of our builds. Put on one zero, their energies agreed within 0.13 meV per atom in nine of ten, but about one magnetic run in fifty ended in another state."}, "notes": ["DFT took every step of the relaxation. No distortion of lower symmetry was looked for, except any that an order of spins or orbitals brings, so the crystal may be unstable against one.", "The values with spin–orbit coupling rest on a further run, with no atom moved. All the others leave it out.", "The hull is built from a list of measured and predicted phases of these elements, in the same method. Most of those were relaxed by a learned potential and then loosely by DFT, which in a few left the potential's cell as it was.", "A label such as Sb1 counts that element's sites, in the structure's order.", "The formation energy is relative to rhombohedral Sb, O₂ molecules and F₂ molecules.", "The gap of a halide in r²SCAN+rVV10 is typically 25 to 35% too narrow, by our tests."], "caution": "Some of these results are doubtful; see the notes after them.", "values": {"formation_energy_eV_per_atom": -2.261, "energy_above_hull_meV_per_atom": 60, "cohesive_energy_eV_per_atom": 3.67, "band_gap_eV": 3.32, "gap_is_direct": false, "least_direct_gap_eV": 3.35, "density_g_per_cm3": 4.54, "volume_Å3_per_atom": 13.67, "magnetic_order": "none", "formation_energy_with_spin_orbit_eV_per_atom": -2.253, "band_gap_with_spin_orbit_eV": 3.33, "least_direct_gap_with_spin_orbit_eV": 3.35, "dimensions_of_bonding": 1, "is_polar": false, "nearest_neighbours_Å": {"Sb–O": 1.83, "Sb–F": 1.84}, "neighbours": {"Sb1": "1 O at 1.83 Å and 5 F at 1.84 to 2.10 Å [SbOF₅ octahedron, uneven bonds, angles 69 to 104°]", "Sb2": "5 F at 1.86 to 2.07 Å and 1 O at 1.97 Å [SbF₅O octahedron, uneven bonds, angles 84 to 98°]", "O": "2 Sb at 1.83 and 1.97 Å (156° apart)", "F1 and F5": "2 Sb at 2.03 to 2.10 Å (96 to 98° apart)", "F2": "2 Sb at 2.07 Å (134° apart)", "F3, F4, F6, F7, F8 and F9": "1 Sb at 1.84 to 1.88 Å"}, "shortest_distances_of_other_pairs_Å": {"Sb–Sb": 3.11}, "lowest_mixture_of_other_formulas": [{"formula": "SbF5", "space_group": "I4/m", "share_of_atoms": 0.818, "formation_energy_eV_per_atom": -2.438, "structure_is_by_analogy": true}, {"formula": "SbO2F", "space_group": "P2_1/c", "share_of_atoms": 0.182, "formation_energy_eV_per_atom": -1.791, "structure_is_from": "our own calculations"}], "energy_above_that_mixture_meV_per_atom": 60}, "structure": {"cell": {"a": 8.007, "b": 4.954, "c": 15.787, "beta": 106.1}, "sites": [["Sb", "4g", 0.0156, 0.0565, 0.154], ["Sb", "4g", 0.4174, 0.2582, 0.625], ["O", "4g", 0.1901, 0.0889, 0.6142], ["F", "2e", 0, 0.7731, 0.25], ["F", "2f", 0.5, 0.9056, 0.25], ["F", "4g", -0.0046, 0.4055, 0.1112], ["F", "4g", 0.1726, 0.0879, 0.928], ["F", "4g", 0.156, 0.185, 0.275], ["F", "4g", 0.3335, 0.4057, 0.5131], ["F", "4g", 0.3447, 0.552, 0.6811], ["F", "4g", 0.3567, 0.3942, 0.8488], ["F", "4g", 0.4914, 0.0682, 0.0892]], "relaxed_in": "r²SCAN+rVV10", "before_relaxation": {"source": "a calculated one from the Materials Project", "space_group": "P2/c", "cell": {"a": 9.249, "b": 5.547, "c": 15.621, "beta": 104.28}, "sites": [["Sb", "4g", 0.0346, 0.0687, 0.1566], ["Sb", "4g", 0.4006, 0.1952, 0.6252], ["O", "4g", 0.2139, 0.0539, 0.6458], ["F", "2e", 0, 0.8141, 0.25], ["F", "2f", 0.5, 0.9477, 0.25], ["F", "4g", 0.02, 0.3772, 0.1065], ["F", "4g", 0.1076, 0.0941, 0.9304], ["F", "4g", 0.1327, 0.1932, 0.2841], ["F", "4g", 0.2984, 0.3211, 0.5143], ["F", "4g", 0.3591, 0.4671, 0.6885], ["F", "4g", 0.4065, 0.3035, 0.8769], ["F", "4g", 0.4381, 0.1119, 0.0828]]}}, "notes_on_the_results": {"notes": ["The crystal's relaxation moved far from the starting structure.", "Through its 1 O and 5 F, Sb1 shares a face with 1 Sb, and a corner with 1 Sb (Sb–O–Sb 156°). Through its 1 O and 5 F, Sb2 shares corners with 2 Sb (Sb–O/F–Sb 134 to 156°).", "The strongest bonds, judged by their lengths, form chains, and the shortest contact between those is F–F at 2.69 Å.", "Started from a learned potential's guess instead, DFT ends with 40 of the 44 atoms over 0.15 Å from the places that are given, by up to 0.94 Å for F, in a cell that is strained by up to 18%. That is 255 meV higher for all 44 atoms together, though on another k-mesh.", "No moments survive from a start with parallel spins.", "The band gap is indirect, from the zone-boundary point k = (0, 0.5, 0) to Γ. The least direct gap lies at Γ. Here k is in the reciprocal axes of the conventional cell."]}, "run_times": {"relaxation_and_ground_state": ["The learned potential PET-MAD, first guess at the structure, which DFT may not use (44 atoms): 24 s on 4 vCPUs (AMD EPYC).", "r²SCAN+rVV10 single point, 3 runs (44 atoms): from 28 s (12 k-points, spin-polarised) to 37 s (18 k-points, spin-polarised) on 4 vCPUs, summing to 1.7 min.", "r²SCAN+rVV10 relaxation, 3 runs (44 atoms): from 4 s (60 k-points, 2 steps) to 5 s (18 k-points, 11 steps) on one H100 GPU, summing to 14 s.", "r²SCAN+rVV10 relaxation, 3 runs (44 atoms): from 10 s (12 k-points, 5 steps) to 18 s (64 k-points, 2 steps) on 16 vCPUs, summing to 43 s.", "r²SCAN+rVV10 single point with band energies (44 atoms, 18 k-points, bands at 54 k-points): 16 s on 16 vCPUs (AMD EPYC).", "r²SCAN+rVV10 single point with band energies (44 atoms, 18 k-points, bands at 18 k-points): 3 s on one H100 GPU.", "r²SCAN+rVV10+SOC single point with band energies (44 atoms, 12 k-points, bands at 12 k-points): 25 s on 16 vCPUs (AMD EPYC).", "Together these used 31 vCPU-minutes and 18 s of an H100."]}}